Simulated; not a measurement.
{"formula": "Mg8IrZn2", "space_group": "Imm2", "property": "electric field gradients and quadrupole couplings", "method": {"name": "r²SCAN", "program": "our DFT code", "known_error": "In our tests on 74 crystals, 83 quadrupole couplings of various elements lay typically 10% from the measured ones, and within 25% four times in five, though small ones can be far off."}, "notes": ["The gradients are for atoms at rest. Vzz is the tensor's principal value of largest size. A coupling is the size of eQVzz/h, for the isotope's tabulated quadrupole moment Q (Stone, IAEA, INDC(NDS)-0833, 2021). A site's number counts its element's sites in the structure's order. The gradients are calculated with harder PAW data than usual, which can change the gradients at elements other than Ir by about a tenth.", "Spin–orbit coupling is left out, which can move the gradients at and beside Ir. In our tests it moved some heavy elements' by next to nothing, and Bi's in Bi₂Se₃ by over half.", "The gradient at Ir is less sure than the known error says. In our repeats of gradients over 0.3 × 10²¹ V/m² that passed our other checks, our DFT code's and VASP's sizes differed by over a quarter at 17 of 48 sites of Ni and 12 of 44 of Ir, against 4% of all others."], "caution": "Some of these results are doubtful; see the notes after them.", "values": {"sites": {"Mg1": {"Vzz_1e21_V_per_m2": -1.32, "asymmetry": 0.47, "isotope": "25Mg", "quadrupole_coupling_size_MHz": 6.36, "highest_NQR_line_MHz": 1.83}, "Mg2": {"Vzz_1e21_V_per_m2": 1.06, "asymmetry": 0.03, "isotope": "25Mg", "quadrupole_coupling_size_MHz": 5.08, "highest_NQR_line_MHz": 1.52}, "Mg3": {"Vzz_1e21_V_per_m2": -1.46, "asymmetry": 0.26, "isotope": "25Mg", "quadrupole_coupling_size_MHz": 7.01, "highest_NQR_line_MHz": 2.08}, "Mg4": {"Vzz_1e21_V_per_m2": 0.87, "asymmetry": 0.15, "isotope": "25Mg", "quadrupole_coupling_size_MHz": 4.17, "highest_NQR_line_MHz": 1.25}, "Mg5": {"Vzz_1e21_V_per_m2": 2.32, "asymmetry": 0.4, "isotope": "25Mg", "quadrupole_coupling_size_MHz": 11.2, "highest_NQR_line_MHz": 3.26}, "Zn": {"Vzz_1e21_V_per_m2": 2.35, "asymmetry": 0.54, "isotope": "67Zn", "quadrupole_coupling_size_MHz": 6.94, "highest_NQR_line_MHz": 1.98}}}, "structure": {"cell": {"a": 4.514, "b": 14.175, "c": 6.639}, "sites": [["Mg", "2a", 0, 0, 0], ["Mg", "2b", 0, 0.5, 0.1707], ["Mg", "4d", 0, 0.1544, 0.6345], ["Mg", "4d", 0, 0.1992, 0.1305], ["Mg", "4d", 0, 0.3982, 0.8074], ["Ir", "2a", 0, 0, 0.4016], ["Zn", "4d", 0, 0.3412, 0.4092]], "relaxed_in": "r²SCAN", "starting_structure": "a calculated one from the Alexandria database"}, "ground_state": {"method": "r²SCAN", "program": "our DFT code", "energy_above_hull_meV_per_atom": 54, "magnetic_order": "none"}, "notes_on_the_results": {"notes": ["At Ir, a coarser mesh of k-points changes the gradient by 24%.", "By Löwdin's projections, Ir's d orbitals hold 8.85 electrons, and dxy + dx²−y² − (dxz + dyz)/2 − dz² is −0.02, with z along the axis of Vzz. These counts move charge from anions to cations, so they compare only between sites with like neighbours, and to about 0.03 electron. A positive imbalance makes Vzz more positive, but uneven p orbitals, which aren't counted, often outweigh it.", "At Mg1, Mg2, Mg3, Mg4, Mg5 and Zn, a coarser mesh of k-points may change the gradient by up to a quarter, or by 0.04 × 10²¹ V/m² where it is small.", "Where the asymmetry is near 1, Vzz's sign and axis say little."]}, "run_times": {"this_property": ["Our DFT code, r²SCAN single point with electric field gradients (11 atoms, 960 k-points, 800 eV cutoff): 63 s on 16 vCPUs (AMD EPYC).", "Our DFT code, r²SCAN single point with electric field gradients (11 atoms, 432 k-points, 800 eV cutoff): 2.0 min on 4 vCPUs (AMD EPYC).", "Our DFT code, r²SCAN single point (11 atoms, 480 k-points): 19 s on 16 vCPUs (AMD EPYC).", "Together these used 30 vCPU-minutes."]}}